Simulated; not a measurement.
{"formula": "C14H10BrNO2", "space_group": "Cc", "property": "electric field gradients and quadrupole couplings", "method": {"name": "r²SCAN+rVV10", "program": "dft", "known_error": "In our tests on 74 crystals, 83 quadrupole couplings of various elements lay typically 10% from the measured ones, and within 25% four times in five, though small ones can be far off."}, "notes": ["The gradients are for atoms at rest. Vzz is the tensor's principal value of largest size. A coupling is the size of eQVzz/h, for the isotope's tabulated quadrupole moment Q (Stone, IAEA, INDC(NDS)-0833, 2021). A site's number counts its element's sites in the structure's order.", "Our tests had no ²H, and no ¹⁴N in a molecule. Where water or a CH₃, NH₃ or NH₄ group turns, a measured coupling is an average, and can be far smaller.", "The remaining notes are on the crystal's structure and ground state.", "In a crystal of molecules, the gap in r²SCAN+rVV10 was typically 35 to 45% narrower than by G₀W₀ in our tests."], "caution": "Some of these results are doubtful; see the notes after them.", "structure": {"cell": {"a": 9.208, "b": 22.428, "c": 7.001, "beta": 124.46}, "sites": [["C", "4a", 0, 0.0027, 0], ["C", "4a", 0.0046, 0.3583, 0.684], ["C", "4a", 0.0018, 0.0644, 0.9879], ["C", "4a", 0.1471, 0.2744, 0.0374], ["C", "4a", 0.1561, 0.3272, 0.7471], ["C", "4a", 0.1722, 0.0201, 0.5681], ["C", "4a", 0.1779, 0.0842, 0.046], ["C", "4a", 0.2013, 0.4956, 0.3766], ["C", "4a", 0.2026, 0.4334, 0.364], ["C", "4a", 0.2293, 0.2854, 0.9248], ["C", "4a", 0.3511, 0.4715, 0.9458], ["C", "4a", 0.3535, 0.4024, 0.421], ["C", "4a", 0.4209, 0.1518, 0.2974], ["C", "4a", 0.497, 0.1945, 0.4752], ["H", "4a", 0.0813, 0.4822, 0.8304], ["H", "4a", 0.0826, 0.4091, 0.3072], ["H", "4a", 0.172, 0.1026, 0.897], ["H", "4a", 0.1982, 0.2415, 0.1734], ["H", "4a", 0.2178, 0.3362, 0.6565], ["H", "4a", 0.2476, 0.1165, 0.3633], ["H", "4a", 0.3493, 0.2618, 0.9782], ["H", "4a", 0.3517, 0.4233, 0.9551], ["H", "4a", 0.3536, 0.3541, 0.4098], ["H", "4a", 0.4514, 0.1088, 0.0466], ["O", "4a", 0.2243, 0.0713, 0.5987], ["O", "4a", 0.2747, 0.0264, 0.0928], ["N", "4a", 0.2663, 0.1233, 0.235], ["Br", "4a", 0.3895, 0.2117, 0.6346]], "relaxed_in": "r²SCAN+rVV10", "starting_structure": "a measured one from the Crystallography Open Database"}, "values": {"sites": {"C1": {"Vzz_1e21_V_per_m2": 2.09, "asymmetry": 0.68}, "C2": {"Vzz_1e21_V_per_m2": 1.95, "asymmetry": 0.48}, "C3": {"Vzz_1e21_V_per_m2": 2.68, "asymmetry": 0.62}, "C4": {"Vzz_1e21_V_per_m2": 2.84, "asymmetry": 0.28}, "C5": {"Vzz_1e21_V_per_m2": 3.03, "asymmetry": 0.11}, "C6": {"Vzz_1e21_V_per_m2": -3.56, "asymmetry": 0.9}, "C7": {"Vzz_1e21_V_per_m2": 4.18, "asymmetry": 0.72}, "C8": {"Vzz_1e21_V_per_m2": 3.31, "asymmetry": 0.12}, "C9": {"Vzz_1e21_V_per_m2": 3.5, "asymmetry": 0.05}, "C10": {"Vzz_1e21_V_per_m2": 2.43, "asymmetry": 0.14}, "C11": {"Vzz_1e21_V_per_m2": 3.3, "asymmetry": 0.13}, "C12": {"Vzz_1e21_V_per_m2": 2.84, "asymmetry": 0.1}, "C13": {"Vzz_1e21_V_per_m2": -2.36, "asymmetry": 0.46}, "C14": {"Vzz_1e21_V_per_m2": 3.35, "asymmetry": 0.74}, "H1": {"Vzz_1e21_V_per_m2": 2.83, "asymmetry": 0.06, "isotope": "2H", "quadrupole_coupling_size_MHz": 0.196, "highest_NQR_line_MHz": 0.149}, "H2": {"Vzz_1e21_V_per_m2": 2.81, "asymmetry": 0.04, "isotope": "2H", "quadrupole_coupling_size_MHz": 0.194, "highest_NQR_line_MHz": 0.147}, "H3": {"Vzz_1e21_V_per_m2": 2.53, "asymmetry": 0.03, "isotope": "2H", "quadrupole_coupling_size_MHz": 0.175, "highest_NQR_line_MHz": 0.133}, "H4": {"Vzz_1e21_V_per_m2": 2.91, "asymmetry": 0.07, "isotope": "2H", "quadrupole_coupling_size_MHz": 0.201, "highest_NQR_line_MHz": 0.154}, "H5": {"Vzz_1e21_V_per_m2": 2.89, "asymmetry": 0.06, "isotope": "2H", "quadrupole_coupling_size_MHz": 0.2, "highest_NQR_line_MHz": 0.153}, "H6": {"Vzz_1e21_V_per_m2": 3.29, "asymmetry": 0.23, "isotope": "2H", "quadrupole_coupling_size_MHz": 0.227, "highest_NQR_line_MHz": 0.184}, "H7": {"Vzz_1e21_V_per_m2": 2.88, "asymmetry": 0.07, "isotope": "2H", "quadrupole_coupling_size_MHz": 0.199, "highest_NQR_line_MHz": 0.153}, "H8": {"Vzz_1e21_V_per_m2": 2.85, "asymmetry": 0.04, "isotope": "2H", "quadrupole_coupling_size_MHz": 0.197, "highest_NQR_line_MHz": 0.15}, "H9": {"Vzz_1e21_V_per_m2": 2.85, "asymmetry": 0.06, "isotope": "2H", "quadrupole_coupling_size_MHz": 0.197, "highest_NQR_line_MHz": 0.151}, "H10": {"Vzz_1e21_V_per_m2": 2.83, "asymmetry": 0.1, "isotope": "2H", "quadrupole_coupling_size_MHz": 0.196, "highest_NQR_line_MHz": 0.152}, "O1": {"Vzz_1e21_V_per_m2": -14.2, "asymmetry": 0.13, "isotope": "17O", "quadrupole_coupling_size_MHz": 8.8, "highest_NQR_line_MHz": 2.63}, "O2": {"Vzz_1e21_V_per_m2": 13.9, "asymmetry": 0.49, "isotope": "17O", "quadrupole_coupling_size_MHz": 8.62, "highest_NQR_line_MHz": 2.48}, "N": {"Vzz_1e21_V_per_m2": -9.96, "asymmetry": 0.28, "isotope": "14N", "quadrupole_coupling_size_MHz": 4.92, "highest_NQR_line_MHz": 4.04}, "Br": {"Vzz_1e21_V_per_m2": 74.2, "asymmetry": 0.1, "Vzz_axis": "towards a neighbouring C", "isotope": "79Br", "quadrupole_coupling_size_MHz": 554, "highest_NQR_line_MHz": 277}}}, "ground_state": {"method": "r²SCAN+rVV10", "program": "dft", "energy_above_hull_meV_per_atom": 256, "magnetic_order": "none"}, "notes_on_the_results": {"notes": ["Among the atoms of Br, Vzz lies along 2 different directions.", "By Löwdin's projections, Br's p orbital along the axis of Vzz holds 1.21 electrons, and the two across it 1.94 each on average. These counts move charge from anions to cations, so they compare only between sites with like neighbours, and to about 0.03 electron. In our tests such counts followed large changes of a gradient, but not always those of about 10%.", "Where the asymmetry is near 1, Vzz's sign and axis say little.", "The remaining notes are on the crystal's structure and ground state.", "Its volume ends 5% smaller than in the measured structure from which it began. The calculation leaves out thermal and zero-point expansion."]}, "run_times": {"this_property": ["r²SCAN+rVV10 single point with electric field gradients (56 atoms, 80 k-points): 33 s on 16 vCPUs (AMD EPYC).", "r²SCAN+rVV10 single point (56 atoms, 80 k-points): 32 s on 16 vCPUs (AMD EPYC).", "Together these used 17 vCPU-minutes."]}}